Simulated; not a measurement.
{"formula": "ZrTiCu2Ge4", "space_group": "P4mm", "property": "Bader charges", "method": {"name": "r²SCAN, with Bader's analysis of the density", "program": "our DFT code", "known_error": "In our tests on over 100 crystals, our DFT code's and VASP's mean charges of an element differed by 0.01 e in the median, and by about 0.3 e at most, in perchlorates, where our DFT code's match a calculation with all the electrons."}, "notes": ["Sites are numbered by element in the order of the structure's list, and are given only where an element's atoms differ by 0.05 e or more.", "A Bader charge is not an oxidation state: in a salt it's usually smaller, and in an alloy it also counts how the atoms share the space.", "Our own script averages the atoms' charges, and gives any maximum of the density on a bond between two like atoms of a non-metal or metalloid to those atoms.", "Electrons between the atoms, as in an electride, count as an atom's unless the density has a maximum there."], "values": {"mean_charges_e": {"Zr": 1.51, "Ti": 1.35, "Cu": -0.16, "Ge": -0.64}, "charges_of_unlike_sites_e": {"Ge1": -0.65, "Ge2": -0.81, "Ge3": -0.54}, "mean_basin_volumes_Å3": {"Zr": 14.2, "Ti": 10.7, "Cu": 12.7, "Ge": 18.8}}, "structure": {"cell": {"a": 3.734, "c": 8.998}, "sites": [["Zr", "1a", 0, 0, 0], ["Ti", "1b", 0.5, 0.5, 0.4717], ["Cu", "2c", 0.5, 0, 0.7254], ["Ge", "1a", 0, 0, 0.5476], ["Ge", "1b", 0.5, 0.5, 0.9034], ["Ge", "2c", 0.5, 0, 0.245]], "relaxed_in": "r²SCAN", "starting_structure": "a calculated one from the Open Quantum Materials Database"}, "ground_state": {"method": "r²SCAN", "program": "our DFT code", "energy_above_hull_meV_per_atom": 15, "magnetic_order": "none"}, "run_times": {"this_property": ["Our DFT code, r²SCAN single point with Bader charges (8 atoms, 726 k-points): 42 s on 4 vCPUs (AMD EPYC)."]}}